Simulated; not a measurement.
{"formula": "Cd3PI2Cl", "space_group": "Pm", "property": "relaxed structure and formation energy", "method": {"name": "r²SCAN+rVV10", "program": "dft"}, "notes": ["A learned potential took the relaxation's first steps, and DFT finished it. No distortion of lower symmetry was looked for, except any that an order of spins or orbitals brings, so the crystal may be unstable against one.", "The values with spin–orbit coupling rest on a further run, with no atom moved. All the others leave it out.", "The hull is built from a list of measured and predicted phases of these elements, in the same method. Most of those were relaxed by a learned potential and then loosely by DFT, which in a few left the potential's cell as it was.", "A label such as Cd1 counts that element's sites, in the structure's order.", "Our list of phases has no other structure of this formula, so none was compared.", "The gap in r²SCAN+rVV10 is typically 20 to 30% too narrow, by our tests."], "structure": {"cell": {"a": 7.01, "b": 4.387, "c": 7.591, "beta": 91.53}, "sites": [["Cd", "1a", 0, 0, 0], ["Cd", "1a", 0.4551, 0, 0.7277], ["Cd", "1b", -0.0053, 0.5, 0.58], ["P", "1a", 0.1031, 0, 0.6922], ["I", "1a", 0.6107, 0, 0.0746], ["I", "1b", 0.1423, 0.5, 0.2165], ["Cl", "1b", 0.6102, 0.5, 0.5875]], "relaxed_in": "r²SCAN+rVV10", "before_relaxation": {"source": "a calculated one, made by putting other elements into a structure from the Materials Project or the Crystallography Open Database and relaxing it with the learned potential PET-OMat", "space_group": "Pm", "cell": {"a": 7.219, "b": 4.476, "c": 7.856, "beta": 90.02}, "sites": [["Cd", "1a", 0, 0, 0], ["Cd", "1a", 0.4629, 0, 0.7368], ["Cd", "1b", 0.0153, 0.5, 0.5896], ["P", "1a", 0.1173, 0, 0.7002], ["I", "1a", 0.6146, 0, 0.0705], ["I", "1b", 0.1272, 0.5, 0.2178], ["Cl", "1b", 0.6294, 0.5, 0.6051]]}}, "values": {"formation_energy_eV_per_atom": -0.623, "energy_above_hull_meV_per_atom": 44, "cohesive_energy_eV_per_atom": 2.3, "band_gap_eV": 1.61, "gap_is_direct": true, "least_direct_gap_eV": 1.61, "density_g_per_cm3": 4.68, "volume_Å3_per_atom": 33.34, "magnetic_order": "none", "formation_energy_with_spin_orbit_eV_per_atom": -0.616, "band_gap_with_spin_orbit_eV": 1.58, "least_direct_gap_with_spin_orbit_eV": 1.58, "dimensions_of_bonding": 3, "is_polar": true, "nearest_neighbours_Å": {"Cd–P": 2.46, "Cd–Cl": 2.68, "Cd–I": 2.8}, "neighbours": {"Cd1": "1 P at 2.46 Å and 3 I (1 at 2.80 and 2 at 2.90 Å) [CdPI₃ tetrahedron, angles 98 to 120°]", "Cd2": "1 P at 2.48 Å, 2 Cl at 2.68 Å and 1 I at 2.82 Å [CdPCl₂I tetrahedron, angles 103 to 117°]", "Cd3": "2 P at 2.47 Å, 1 Cl at 2.70 Å and 1 I at 2.97 Å [CdP₂ClI tetrahedron, angles 102 to 126°]", "P": "4 Cd (1 at 2.46, 2 at 2.47 and 1 at 2.48 Å)", "I1": "2 Cd at 2.80 and 2.82 Å (100° apart)", "I2": "3 Cd (2 at 2.90 and 1 at 2.97 Å)", "Cl": "3 Cd (2 at 2.68 and 1 at 2.70 Å)"}, "shortest_distances_of_other_pairs_Å": {"Cd–Cd": 3.85}, "lowest_mixture_of_other_formulas": [{"formula": "Cd4P2Cl3", "space_group": "Pa-3", "share_of_atoms": 0.429, "formation_energy_eV_per_atom": -0.803, "structure_is_from": "the Materials Project"}, {"formula": "CdI2", "space_group": "P6_3mc", "share_of_atoms": 0.321, "formation_energy_eV_per_atom": -0.71, "structure_is_from": "the Materials Project"}, {"formula": "Cd4P2I3", "space_group": "Pbca", "share_of_atoms": 0.214, "formation_energy_eV_per_atom": -0.443, "structure_is_from": "the Materials Project"}, {"formula": "Cd", "share_of_atoms": 0.036}], "energy_above_that_mixture_meV_per_atom": 44}, "notes_on_the_results": {"notes": ["Through its 1 P and 3 I, Cd1 shares corners with 8 Cd (Cd–P/I–Cd 98 to 114°). Through its 1 P, 1 I and 2 Cl, Cd2 shares corners with 8 Cd (Cd–P/I/Cl–Cd 100 to 115°). Through its 2 P, 1 I and 1 Cl, Cd3 shares corners with 10 Cd (Cd–P/Cl/I–Cd 103 to 126°).", "The formation energy is relative to hcp Cd, black P (measured enthalpies usually start from red P or else from white P, which lies higher), solid I₂ and Cl₂ molecules.", "No moments survive from a start with parallel spins.", "The band gap is direct, at Γ."], "on_the_method": {"known_error": "On compounds with a large volume per atom in our tests, it missed measured formation enthalpies by 0.06 eV per atom and volumes by 1.7% on average. Its competing phases and elements may have used any of our builds. Put on one zero, their energies agreed within 0.13 meV per atom in nine of ten, but about one magnetic run in fifty ended in another state."}}, "run_times": {"relaxation_and_ground_state": ["The learned potential PET-MAD, first guess at the structure, which DFT may not use (7 atoms): 11 s on 4 vCPUs (AMD EPYC).", "r²SCAN+rVV10 single point, 3 runs (7 atoms): from 11 s (24 k-points) to 35 s (168 k-points) on 4 vCPUs (Intel Xeon), summing to 74 s.", "r²SCAN+rVV10 relaxation (7 atoms, 48 k-points, 7 steps): 28 s on 4 vCPUs (Intel Xeon).", "r²SCAN+rVV10 single point with band energies (7 atoms, 48 k-points, bands at 94 k-points): 22 s on 16 vCPUs (Intel Xeon).", "r²SCAN+rVV10 single point with band energies (7 atoms, 48 k-points, bands at 10 k-points): 13 s on 4 vCPUs (Intel Xeon).", "r²SCAN+rVV10+SOC single point with band energies (7 atoms, 24 k-points, bands at 12 k-points): 13 s on 16 vCPUs (Intel Xeon).", "Together these used 18 vCPU-minutes."]}}